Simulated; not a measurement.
{"formula": "Ir3Zn2Ga2", "space_group": "R-3m", "property": "Mössbauer parameters", "of": {"nucleus": "193Ir"}, "method": {"name": "r²SCAN", "program": "dft", "known_error": "These runs use's own PAW data, which differ from the ground state's."}, "notes": ["Spin–orbit coupling is left out, which can move the gradients at and beside Ir. In our tests it moved some heavy elements' by next to nothing, and Bi's in Bi₂Se₃ by over half."], "caution": "Some of these results are doubtful; see the notes after them.", "structure": {"cell": {"a": 4.248, "c": 20.109}, "sites": [["Ir", "3a", 0, 0, 0], ["Ir", "6c", 0, 0, 0.2567], ["Zn", "6c", 0, 0, 0.1315], ["Ga", "6c", 0, 0, 0.3881]], "relaxed_in": "r²SCAN", "starting_structure": "a calculated one from the Alexandria database"}, "values": {"sites": {"Ir1": {"isomer_shift_mm_per_s": -1.42, "quadrupole_splitting_mm_per_s": -0.37, "Vzz_1e21_V_per_m2": -2.41, "asymmetry": 0, "Vzz_axis": "along c (towards a neighbouring Zn)"}, "Ir2": {"isomer_shift_mm_per_s": -0.29, "quadrupole_splitting_mm_per_s": 1.38, "Vzz_1e21_V_per_m2": 8.92, "asymmetry": 0, "Vzz_axis": "along c (along its bonds to Ga and Zn)"}}, "mean_isomer_shift_mm_per_s": -0.67}, "ground_state": {"method": "r²SCAN", "program": "dft", "energy_above_hull_meV_per_atom": 109, "magnetic_order": "none"}, "notes_on_the_results": {"notes": ["The parameters are for atoms at rest. Velocities are for the γ ray of 73 keV. The splitting has the sign of eQVzz, for the ground level's tabulated quadrupole moment Q of +751 mb (Stone, IAEA, INDC(NDS)-0833, 2021). A site's number counts its element's sites in the structure's order.", "At Ir1, a coarser mesh of k-points changes the quadrupole splitting by 0.03 mm/s.", "By Löwdin's projections in the DFT code, Ir1's d orbitals hold 8.19 electrons, and dxy + dx²−y² − (dxz + dyz)/2 − dz² is −0.07, with z along the axis of Vzz; Ir2's d orbitals hold 8.35 electrons, and dxy + dx²−y² − (dxz + dyz)/2 − dz² is −0.05, with z along the axis of Vzz. These counts move charge from anions to cations, so they compare only between sites with like neighbours, and to about 0.03 electron. A positive imbalance makes Vzz more positive, but uneven p orbitals, which aren't counted, often outweigh it.", "The isomer shift is against Ir metal, from the density at the nucleus by a straight line that is fitted to the measured shifts of 7 sites. So few sites make the known error itself unsure, and five of them are complex ions, which we calculated in salts of our own choice."]}, "run_times": {"this_property": ["r²SCAN single point with electric field gradients (7 atoms, 4,000 k-points): 67 s on 4 vCPUs (Intel Xeon).", "r²SCAN single point with electric field gradients on a coarser k-mesh as a check (7 atoms, 2,048 k-points): 33 s on 4 vCPUs (Intel Xeon).", "r²SCAN single point (7 atoms, 864 k-points): 24 s on 4 vCPUs (Intel Xeon).", "Together these used 8.3 vCPU-minutes."]}}